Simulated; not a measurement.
{"material": "amorphous SiO₂/largely crystalline HfO₂ with an oxide layer of 75% Sr and 25% Ge", "family": "dipole layers between amorphous silica and largely crystalline hafnia", "design": {"dopant": "Ge", "codopant": "Sr", "share": 75}, "added_cations_1e14_per_cm2": {"Ge": 1.81, "Sr": 5.44}, "method": "Learned potentials made this structure. NEP89 quenched the two films, and PET-MAD relaxed them, and then, with every mass set to 25 u, melted the middle of the stack at 5000 K, held it at 3200 K for 4.5 ps, cooled it to 1400 K in 9 ps and then to 100 K, and relaxed it. r²SCAN at 500 eV (PAW, Γ point, dipole correction) then relaxed it for up to 12 steps, towards 0.12 eV/Å. Atoms tagged 0 stayed where the potentials put them, and those tagged 2 moved as one body. The undoped stacks' and crystalline oxides' values were calculated beforehand in the DFT code, with the same PAW files. A threshold shift is the vacuum step of a blank, which is the same stack with a layer of HfO₂, less this stack's.", "check_against_measurements": "This method missed its check: for six elements, differences between mean shifts were 0.32 V off, where 0.25 was allowed and predicting no change gives 0.44. That supports a large change's direction, and not its size. The other quantities are unchecked. No measured shift was compared for Ge. Measured with Sr alone, in other stacks: the most negative of five caps of unknown dose (Kirsch et al., Applied Physics Letters, 2008), whose shifts were 0.25 to 0.6 V in size (Sivasubramani et al., VLSI Symposium 2007).", "limits": "There is no silicon channel, gate metal or fixed charge, and the layer was put at the interface by hand. The potentials have no explicit long-range electrostatics. PET-MAD's energies favour large dipoles more than r²SCAN's do, so it probably exaggerates differences between layers. The slab's free faces can set its gap. The melt's height is fixed by an assumed volume for each oxide, which the added thickness mostly repeats.", "note": "This is one small glass. Its step scatters from glass to glass by 0.6 to 1.2 V, depending on the layer, so only the mean of many is a prediction. A state's shares are as the DFT code divides it among the atoms, and another division would give other shares.", "zero_of_the_shifts": "The blank only adds HfO₂ to HfO₂, which should shift nothing, yet its vacuum step lies 0.26 ± 0.05 V from that of the stack with no layer, for an unknown cause. So the zero of these shifts is unsure by about that much, and those from the blank were mostly more negative than the measured ones.", "threshold_shift_of_all_cells_V": {"mean": -0.923, "standard_error": 0.083, "cells": 128, "mean_from_the_stack_with_no_layer": -0.659}, "r2SCAN": {"vacuum_step_hafnia_less_silica_eV": -0.732, "slab_gap_eV": 4.052, "highest_filled_state_shares": {"O": 0.95, "Si": 0.03, "Hf": 0.0, "Ge": 0.0, "Sr": 0.02}, "lowest_empty_state_shares": {"O": 0.54, "Si": 0.02, "Hf": 0.38, "Ge": 0.03, "Sr": 0.03}, "threshold_shift_V": -0.817, "largest_force_left_eV_per_angstrom": 0.088, "dopants": {"Ge": {"effective_coordination_number": 3.96, "oxygen_bond_angstrom": 1.763, "share_of_its_oxygens_on_Si": 0.38, "share_of_its_oxygens_on_Hf": 0.62}, "Sr": {"effective_coordination_number": 5.3, "oxygen_bond_angstrom": 2.541, "share_of_its_oxygens_on_Si": 0.77, "share_of_its_oxygens_on_Hf": 0.32}}, "Si_O_Si_bridges": 39, "oxygens_on_one_Si": 19, "O_O_bonds": 0}, "structure_from_the_learned_potentials": {"cell_angstrom": [10.5, 10.5, 29.0], "elements": "O O Si O O O O O O O Si O O O Si Si O O Si Si O O Si Si O O Si O Si Si O Si Si Si Si Si O Si Si O Si O Si O O O O O Si O O O O O O Si O O O O O O O Si O O Si O O O O O Hf O O Hf O O O O O Hf Hf Hf O Hf O O O O Hf O O O Hf O O Hf Hf O O O O O O O Hf O O O Hf Hf Hf O O O O O O O O Hf O O O Hf Hf Hf O Hf O Hf O O Hf O O O O Hf Hf Hf O O O Ge Sr Sr Sr O O O O Ge Sr O Sr O O O O Sr", "tags": "010111010010110100001001011111000111000000000101000011110111110111111000211212212211112222212211112211211212211121122121221121121222211211221221111111111111111111", "positions_angstrom": [[8.918, 8.432, 8.278], [8.484, 2.158, 13.657], [9.775, 1.052, 7.045], [7.967, 10.192, 9.964], [1.995, 6.359, 11.046], [4.531, 6.511, 9.803], [4.837, 8.443, 7.876], [1.702, 8.035, 19.702], [6.283, 1.078, 8.492], [0.777, 1.049, 6.457], [6.102, 7.962, 16.024], [5.702, 6.305, 5.448], [1.76, 1.985, 9.153], [4.038, 4.896, 11.841], [7.134, 6.383, 6.32], [2.34, 9.916, 11.149], [3.78, 4.45, 5.193], [2.109, 9.531, 5.332], [1.842, 8.138, 6.174], [5.511, 2.351, 7.847], [8.657, 3.04, 16.137], [2.535, 3.349, 7.147], [4.111, 5.93, 5.844], [8.634, 3.403, 10.389], [6.579, 3.515, 7.624], [10.085, 8.748, 10.532], [0.422, 1.474, 9.835], [7.265, 4.947, 17.936], [8.454, 3.531, 14.477], [8.568, 8.7, 9.866], [4.159, 5.885, 7.468], [8.142, 3.76, 7.346], [2.794, 3.078, 8.716], [10.475, 8.647, 12.15], [3.56, 3.491, 12.562], [3.294, 5.612, 10.536], [8.94, 2.442, 6.745], [2.239, 0.499, 6.031], [9.228, 8.556, 6.688], [8.087, 7.658, 5.918], [5.133, 6.892, 8.311], [8.111, 5.044, 6.321], [3.501, 2.99, 5.882], [4.367, 2.756, 8.915], [4.866, 2.257, 6.372], [10.101, 7.158, 12.623], [2.849, 6.98, 5.525], [8.634, 4.643, 11.339], [3.508, 9.333, 8.206], [3.264, 0.193, 7.312], [6.653, 6.576, 7.862], [2.259, 8.384, 7.743], [7.837, 7.508, 10.585], [1.628, 8.801, 12.064], [1.076, 0.468, 10.927], [4.79, 0.851, 12.174], [0.204, 7.961, 6.23], [4.449, 2.359, 11.794], [7.469, 2.285, 10.453], [6.936, 7.959, 14.656], [5.482, 0.535, 13.642], [5.796, 0.311, 11.051], [8.663, 4.085, 8.857], [6.884, 0.851, 9.989], [3.175, 9.63, 9.777], [10.068, 2.574, 10.656], [3.548, 6.004, 16.585], [2.623, 4.458, 9.539], [9.885, 9.803, 13.083], [9.102, 10.183, 6.436], [2.8, 1.732, 5.1], [9.939, 0.973, 8.665], [10.353, 8.076, 23.474], [5.056, 0.211, 20.227], [3.315, 10.395, 18.245], [6.853, 2.828, 23.476], [1.598, 5.304, 20.178], [1.606, 4.121, 23.848], [3.353, 1.353, 22.086], [8.442, 7.955, 19.758], [10.351, 9.327, 21.89], [3.353, 2.826, 23.474], [5.156, 0.972, 18.289], [1.328, 6.553, 18.427], [10.238, 5.249, 18.235], [6.417, 3.691, 16.608], [8.603, 1.682, 23.9], [3.353, 6.604, 22.088], [6.854, 6.603, 22.088], [8.601, 9.371, 23.848], [8.603, 5.49, 22.375], [10.046, 0.63, 15.65], [10.354, 6.605, 22.084], [1.602, 1.68, 23.898], [1.731, 1.262, 18.799], [4.645, 4.465, 16.58], [1.132, 2.827, 15.566], [10.26, 3.806, 19.743], [3.353, 8.077, 23.475], [5.103, 1.68, 23.9], [1.637, 10.494, 20.342], [5.341, 9.51, 16.05], [10.352, 1.354, 22.087], [2.992, 0.764, 15.371], [5.122, 8.145, 19.65], [5.104, 6.93, 23.9], [8.546, 6.573, 18.34], [6.852, 9.326, 21.891], [10.352, 4.078, 21.894], [2.594, 5.124, 15.55], [6.868, 9.224, 19.751], [10.247, 9.251, 19.675], [6.854, 8.076, 23.475], [6.734, 10.396, 18.181], [0.404, 10.368, 18.168], [5.099, 4.121, 23.848], [8.6, 4.123, 23.85], [1.595, 2.779, 20.118], [6.853, 1.354, 22.088], [5.321, 1.76, 16.231], [8.605, 6.93, 23.9], [5.103, 0.24, 22.375], [7.126, 7.692, 17.298], [10.212, 7.799, 17.974], [3.353, 4.077, 21.89], [3.238, 4.109, 19.694], [7.016, 3.986, 19.805], [1.602, 0.241, 22.373], [5.078, 4.785, 20.223], [5.103, 5.491, 22.376], [5.102, 9.371, 23.848], [8.602, 0.242, 22.375], [6.853, 4.076, 21.892], [0.187, 2.484, 18.068], [3.441, 9.1, 19.846], [1.601, 9.371, 23.846], [2.354, 7.274, 16.802], [8.563, 5.369, 20.187], [3.353, 9.325, 21.891], [10.353, 2.827, 23.476], [3.128, 3.14, 15.843], [1.602, 5.491, 22.376], [1.602, 6.93, 23.9], [8.659, 10.384, 20.269], [6.075, 2.72, 18.52], [10.202, 2.176, 16.406], [1.269, 9.415, 16.141], [7.996, 10.354, 14.42], [10.24, 6.164, 10.17], [3.275, 2.583, 18.124], [6.982, 4.22, 14.748], [4.005, 3.252, 14.111], [3.4, 0.038, 12.195], [4.675, 0.408, 15.214], [0.344, 1.698, 13.2], [1.968, 3.374, 12.5], [1.165, 5.508, 13.498], [8.598, 2.805, 19.885], [3.152, 5.503, 18.182], [4.831, 6.931, 16.14], [9.536, 4.617, 14.077], [7.743, 6.329, 12.867]]}, "structure_after_r2SCAN": {"cell_angstrom": [10.5, 10.5, 29.0], "elements": "O O Si O O O O O O O Si O O O Si Si O O Si Si O O Si Si O O Si O Si Si O Si Si Si Si Si O Si Si O Si O Si O O O O O Si O O O O O O Si O O O O O O O Si O O Si O O O O O Hf O O Hf O O O O O Hf Hf Hf O Hf O O O O Hf O O O Hf O O Hf Hf O O O O O O O Hf O O O Hf Hf Hf O O O O O O O O Hf O O O Hf Hf Hf O Hf O Hf O O Hf O O O O Hf Hf Hf O O O Ge Sr Sr Sr O O O O Ge Sr O Sr O O O O Sr", "tags": "010111010010110100001001011111000111000000000101000011110111110111111000211212212211112222212211112211211212211121122121221121121222211211221221111111111111111111", "positions_angstrom": [[8.918, 8.432, 8.278], [8.526, 2.346, 13.582], [9.775, 1.052, 7.045], [7.968, 10.224, 9.964], [1.962, 6.425, 10.945], [4.521, 6.559, 9.785], [4.837, 8.443, 7.876], [1.872, 8.566, 19.568], [6.283, 1.078, 8.492], [0.777, 1.049, 6.457], [6.23, 8.339, 15.934], [5.702, 6.305, 5.448], [1.736, 2.009, 9.133], [4.044, 5.032, 11.792], [7.134, 6.383, 6.32], [2.378, 9.978, 11.152], [3.78, 4.45, 5.193], [2.109, 9.531, 5.332], [1.842, 8.138, 6.174], [5.511, 2.351, 7.847], [8.725, 3.325, 16.057], [2.535, 3.349, 7.147], [4.111, 5.93, 5.844], [8.626, 3.433, 10.402], [6.579, 3.515, 7.624], [10.098, 8.848, 10.531], [0.412, 1.494, 9.836], [7.452, 5.422, 17.796], [8.54, 3.732, 14.37], [8.593, 8.748, 9.863], [4.159, 5.885, 7.468], [8.142, 3.76, 7.346], [2.794, 3.078, 8.716], [10.518, 8.751, 12.146], [3.613, 3.632, 12.52], [3.273, 5.671, 10.481], [8.94, 2.442, 6.745], [2.239, 0.499, 6.031], [9.228, 8.556, 6.688], [8.087, 7.658, 5.918], [5.133, 6.892, 8.311], [8.111, 5.044, 6.321], [3.501, 2.99, 5.882], [4.367, 2.756, 8.915], [4.866, 2.257, 6.372], [10.111, 7.27, 12.597], [2.849, 6.98, 5.525], [8.608, 4.684, 11.336], [3.508, 9.333, 8.206], [3.264, 0.193, 7.312], [6.653, 6.576, 7.862], [2.259, 8.384, 7.743], [7.874, 7.547, 10.576], [1.678, 8.845, 12.047], [1.105, 0.52, 10.932], [4.801, 0.984, 12.135], [0.204, 7.961, 6.23], [4.445, 2.479, 11.723], [7.468, 2.306, 10.458], [7.053, 8.228, 14.566], [5.544, 0.8, 13.584], [5.768, 0.363, 11.024], [8.663, 4.085, 8.857], [6.883, 0.879, 9.986], [3.192, 9.657, 9.774], [10.063, 2.602, 10.652], [3.674, 6.391, 16.472], [2.64, 4.47, 9.521], [9.992, 9.927, 13.097], [9.102, 10.183, 6.436], [2.8, 1.732, 5.1], [9.939, 0.973, 8.665], [10.488, 8.647, 23.386], [5.186, 0.763, 20.157], [3.457, 10.899, 18.168], [6.987, 3.399, 23.388], [1.746, 5.845, 20.093], [1.74, 4.693, 23.76], [3.488, 1.924, 21.999], [8.588, 8.504, 19.638], [10.486, 9.899, 21.802], [3.488, 3.398, 23.386], [5.282, 1.499, 18.239], [1.478, 7.048, 18.327], [10.388, 5.743, 18.146], [6.58, 4.123, 16.53], [8.738, 2.254, 23.813], [3.488, 7.175, 22.001], [6.989, 7.174, 22.0], [8.736, 9.942, 23.76], [8.738, 6.062, 22.288], [10.167, 1.013, 15.563], [10.488, 7.177, 21.997], [1.736, 2.252, 23.811], [1.861, 1.779, 18.706], [4.805, 4.9, 16.474], [1.298, 3.163, 15.61], [10.392, 4.323, 19.666], [3.488, 8.648, 23.388], [5.237, 2.252, 23.812], [1.76, 11.04, 20.252], [5.565, 9.908, 15.948], [10.487, 1.925, 22.0], [3.111, 1.112, 15.333], [5.273, 8.688, 19.594], [5.238, 7.502, 23.812], [8.703, 7.083, 18.242], [6.987, 9.898, 21.804], [10.487, 4.649, 21.806], [2.739, 5.472, 15.452], [7.019, 9.768, 19.674], [10.381, 9.783, 19.58], [6.989, 8.647, 23.387], [6.85, 10.91, 18.09], [0.55, 10.873, 18.066], [5.233, 4.693, 23.761], [8.734, 4.694, 23.762], [1.731, 3.312, 20.02], [6.988, 1.925, 22.001], [5.408, 2.181, 16.16], [8.74, 7.502, 23.813], [5.238, 0.812, 22.288], [7.266, 8.147, 17.205], [10.367, 8.3, 17.876], [3.487, 4.648, 21.803], [3.373, 4.629, 19.624], [7.146, 4.544, 19.706], [1.736, 0.812, 22.285], [5.212, 5.327, 20.129], [5.237, 6.062, 22.288], [5.237, 9.942, 23.761], [8.736, 0.813, 22.288], [6.987, 4.647, 21.805], [0.243, 2.946, 18.03], [3.589, 9.63, 19.77], [1.736, 9.943, 23.759], [2.454, 7.654, 16.648], [8.679, 5.938, 20.084], [3.488, 9.897, 21.803], [10.488, 3.398, 23.388], [3.293, 3.507, 15.799], [1.737, 6.063, 22.288], [1.736, 7.502, 23.813], [8.807, 10.931, 20.171], [6.232, 3.23, 18.447], [10.312, 2.543, 16.369], [1.395, 9.821, 16.074], [8.094, 10.582, 14.413], [10.181, 6.208, 10.188], [3.442, 3.069, 18.067], [7.103, 4.504, 14.606], [4.14, 3.508, 14.045], [3.421, 0.145, 12.189], [4.794, 0.779, 15.179], [0.416, 1.87, 13.183], [2.025, 3.5, 12.499], [1.287, 5.712, 13.433], [8.72, 3.365, 19.863], [3.28, 5.948, 18.079], [4.934, 7.36, 16.071], [9.689, 4.75, 13.988], [7.767, 6.478, 12.87]]}, "run_times": ["melt and quench of 2 cells with the learned potential PET-MAD, 64 runs (162 atoms): 2,434 to 6,188 s each on 4 vCPUs (AMD EPYC, Intel Xeon).", "r²SCAN relaxation, 128 runs (162 atoms): 106 to 1,242 s each on 16 vCPUs (AMD EPYC, Intel Xeon).", "HSE06 single point, 4 runs (162 atoms): 413 to 866 s each on 16 vCPUs (AMD EPYC, Intel Xeon)."]}